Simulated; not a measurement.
{"formula": "Ba2SrWO6", "space_group": "C2/m", "property": "relaxed structure and formation energy", "method": {"name": "r²SCAN", "program": "dft", "known_error": "On oxides and halides in our tests, it missed measured formation enthalpies by 0.07 eV per atom and volumes by 1% on average. Its competing phases and elements may have used one too. Put on one zero, their energies agreed within 0.13 meV per atom in nine of ten, but about one magnetic run in fifty ended in another state."}, "notes": ["A learned potential took the relaxation's first steps, and DFT finished it. No distortion of lower symmetry was looked for, except any that an order of spins or orbitals brings, so the crystal may be unstable against one.", "The values with spin–orbit coupling rest on a further run, with no atom moved. All the others leave it out.", "The hull is built from a list of measured and predicted phases of these elements, in the same method. Most of those were relaxed by a learned potential and then loosely by DFT, which in a few left the potential's cell as it was.", "In our tests the cohesive energies of 22 transition metals missed by 0.4 eV per atom on average, and a compound carries its elements' errors in proportion.", "A label such as O1 counts that element's sites, in the structure's order.", "The formation energy is relative to bcc Ba, fcc Sr (ferromagnetic in r²SCAN, unlike the real metal; the moments lower that metal by about 8 meV per Sr atom), bcc W and O₂ molecules.", "In a wide-gap oxide of Ti, V, Nb, Ta, Mo or W, the gap in r²SCAN is typically 0 to 15% below the measured edge of absorption, by our tests."], "structure": {"cell": {"a": 10.444, "b": 6.036, "c": 6.138, "beta": 125.03}, "sites": [["Ba", "4i", 0.2477, 0, 0.7409], ["Sr", "2a", 0, 0, 0], ["W", "2d", 0, 0.5, 0.5], ["O", "4i", 0.2815, 0, 0.2089], ["O", "8j", 0.0404, 0.2749, 0.3233]], "relaxed_in": "r²SCAN", "before_relaxation": {"source": "a calculated one from the Materials Project", "space_group": "C2/m", "cell": {"a": 10.587, "b": 6.124, "c": 6.214, "beta": 124.9}, "sites": [["Ba", "4i", 0.2474, 0, 0.7391], ["Sr", "2a", 0, 0, 0], ["W", "2d", 0, 0.5, 0.5], ["O", "4i", 0.2809, 0, 0.2068], ["O", "8j", 0.0414, 0.2739, 0.3232]]}}, "values": {"formation_energy_eV_per_atom": -2.995, "energy_above_hull_meV_per_atom": 0, "cohesive_energy_eV_per_atom": 6.08, "band_gap_eV": 3.32, "gap_is_direct": false, "least_direct_gap_eV": 3.46, "density_g_per_cm3": 6.73, "volume_Å3_per_atom": 15.84, "magnetic_order": "none", "formation_energy_with_spin_orbit_eV_per_atom": -2.99, "band_gap_with_spin_orbit_eV": 3.3, "least_direct_gap_with_spin_orbit_eV": 3.44, "dimensions_of_bonding": 3, "is_polar": false, "nearest_neighbours_Å": {"W–O": 1.93, "Sr–O": 2.43, "Ba–O": 2.69}, "neighbours": {"Ba": "12 O at 2.69 to 3.48 Å [distorted BaO₁₂ cuboctahedron]", "Sr": "6 O (4 at 2.43 and 2 at 2.44 Å) [SrO₆ octahedron, angles 86 to 94°]", "W": "6 O at 1.93 Å [WO₆ octahedron]", "O1": "1 W at 1.93 Å, 1 Sr at 2.44 Å and 3 Ba (1 at 2.69 and 2 at 3.07 Å)", "O2": "1 W at 1.93 Å, 1 Sr at 2.43 Å and 4 Ba (2 at 2.76 to 2.81 and 2 at 3.26 to 3.38 Å)"}, "shortest_distances_of_other_pairs_Å": {"Ba–W": 3.69, "Ba–Sr": 3.71}, "lowest_mixture_of_other_formulas": [{"formula": "Ba3WO6", "space_group": "P1", "share_of_atoms": 0.667, "formation_energy_eV_per_atom": -2.94, "structure_is_by_analogy": true}, {"formula": "Sr3WO6", "space_group": "Cc", "share_of_atoms": 0.333, "formation_energy_eV_per_atom": -2.993, "structure_is_from": "the Materials Project"}], "energy_above_that_mixture_meV_per_atom": -37}, "notes_on_the_results": {"notes": ["Through its 12 O, Ba shares faces with 6 Ba, 4 Sr and 4 W, and corners with 12 Ba. Through its 6 O, Sr shares faces with 8 Ba, and corners with 6 W. Through its 6 O, W shares faces with 8 Ba, and corners with 6 Sr.", "Another structure of this formula, one from the Materials Project in space group R-3, lies 1 meV per atom above the crystal, which counts as a tie, and has nearly the same volume.", "The relaxed crystal is itself among the listed phases, one from the Materials Project, and the Materials Project or the COD lists a sample in its space group.", "No moments survive from a start with parallel spins.", "The band gap is indirect, from the zone-boundary point k = (0, 0, 0.5) to the zone-boundary point k = (1, 0, 0). The least direct gap lies at the zone-boundary point k = (1, 0, 0). Here k is in the reciprocal axes of the conventional cell."]}, "run_times": {"relaxation_and_ground_state": ["r²SCAN single point, 2 runs (10 atoms): 4 s (48 k-points) and 9 s (4×4×4 k-mesh, spin-polarised) on 4 vCPUs.", "r²SCAN single point (10 atoms, 6×6×6 k-mesh): 6 s on 16 vCPUs (Intel Xeon).", "r²SCAN relaxation (10 atoms, 4×4×4 k-mesh, 4 steps): 5 s on 16 vCPUs (AMD EPYC).", "r²SCAN single point with band energies, 3 runs (10 atoms, 4×4×4 k-mesh): from 8 s (bands at 30 k-points) to 15 s (bands at 134 k-points) on 4 vCPUs (Intel Xeon), summing to 34 s.", "r²SCAN+SOC single point with band energies (10 atoms, 48 k-points, bands at 11 k-points): 15 s on 4 vCPUs (Intel Xeon Platinum 8488C).", "Together these used 7.1 vCPU-minutes."]}}